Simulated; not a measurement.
{"formula": "NbBSe", "space_group": "R-3m", "property": "relaxed structure and formation energy", "method": {"name": "r²SCAN+rVV10", "program": "dft", "known_error": "On layered crystals in our tests, it missed measured formation enthalpies by 0.08 eV per atom and volumes by 1.9% on average. Its competing phases and elements may have used one too. Put on one zero, their energies agreed within 0.13 meV per atom in nine of ten, but about one magnetic run in fifty ended in another state."}, "notes": ["A learned potential took the relaxation's first steps, and DFT finished it. No distortion of lower symmetry was looked for, except any that an order of spins or orbitals brings, so the crystal may be unstable against one.", "The hull is built from a list of measured and predicted phases of these elements, in the same method. Most of those were relaxed by a learned potential and then loosely by DFT, which in a few left the potential's cell as it was.", "In our tests the cohesive energies of 22 transition metals missed by 0.4 eV per atom on average, and a compound carries its elements' errors in proportion.", "The states at the Fermi level are averaged over about 0.1 eV.", "The formation energy is relative to bcc Nb, α-rhombohedral B and trigonal Se.", "Our list of phases has no other structure of this formula, so none was compared."], "values": {"formation_energy_eV_per_atom": -0.929, "energy_above_hull_meV_per_atom": 0, "cohesive_energy_eV_per_atom": 6.19, "band_gap_eV": 0.0, "states_at_fermi_level_per_eV_per_atom": 0.2, "unenhanced_sommerfeld_coefficient_mJ_per_K2_per_mol_of_atoms": 0.47, "density_g_per_cm3": 6.68, "volume_Å3_per_atom": 15.14, "magnetic_order": "none", "dimensions_of_bonding": 2, "is_polar": false, "nearest_neighbours_Å": {"B–B": 1.88, "Nb–B": 2.43, "Nb–Se": 2.59}, "neighbours": {"Nb": "6 B (3 at 2.43 and 3 at 2.45 Å), 3 Se at 2.59 Å and 7 Nb (1 at 3.12 and 6 at 3.25 Å)", "B": "3 B at 1.88 Å and 6 Nb (3 at 2.43 and 3 at 2.45 Å)", "Se": "3 Nb at 2.59 Å"}, "lowest_mixture_of_other_formulas": [{"formula": "Nb5B12", "space_group": "R-3m", "share_of_atoms": 0.472, "formation_energy_eV_per_atom": -0.727, "structure_is_from": "our own calculations"}, {"formula": "Nb5Se8", "space_group": "P6_3/mmc", "share_of_atoms": 0.361, "formation_energy_eV_per_atom": -1.054, "structure_is_by_analogy": true}, {"formula": "NbSe2", "space_group": "P6_3/mmc", "share_of_atoms": 0.167, "formation_energy_eV_per_atom": -1.009, "structure_is_from": "the Materials Project"}], "energy_above_that_mixture_meV_per_atom": -37}, "structure": {"cell": {"a": 3.249, "c": 29.813}, "sites": [["Nb", "6c", 0, 0, 0.0523], ["B", "6c", 0, 0, 0.3336], ["Se", "6c", 0, 0, 0.2212]], "relaxed_in": "r²SCAN+rVV10", "before_relaxation": {"source": "a guess, made by putting other elements into another crystal's structure, and relaxing or resizing it with learned potentials", "space_group": "R-3m", "cell": {"a": 3.244, "c": 31.762}, "sites": [["Nb", "6c", 0, 0, 0.0497], ["B", "6c", 0, 0, 0.3329], ["Se", "6c", 0, 0, 0.2271]]}}, "notes_on_the_results": {"notes": ["Through its 3 Se, Nb shares corners with 6 Nb (Nb–Se–Nb 78°). That count leaves out B.", "The strongest bonds, judged by their lengths, form layers, and the shortest contact between those is Se–Se at 3.75 Å.", "No lower state came from starting with parallel spins.", "Its electrons could fill whole bands, but these overlap the next by at least 0.88 eV."]}, "run_times": {"relaxation_and_ground_state": ["The learned potential PET-MAD, first guess at the structure, which DFT may not use (6 atoms): 9 s on 4 vCPUs (AMD EPYC).", "r²SCAN+rVV10 single point, 4 runs (6 atoms): from 6 s (432 k-points, light settings) to 11 s (432 k-points, spin-polarised, light settings) on 4 vCPUs (AMD EPYC), summing to 32 s.", "r²SCAN+rVV10 relaxation, 2 runs (6 atoms): 9 s (432 k-points, 7 steps) and 9 s (1,024 k-points, 6 steps) on 16 vCPUs (AMD EPYC).", "r²SCAN+rVV10 single point with band energies (6 atoms, 675 k-points, bands at 276 k-points): 8 s on 16 vCPUs (AMD EPYC).", "Together these used 9.7 vCPU-minutes."]}}